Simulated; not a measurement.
{"formula": "Mn3Ga2Cl8", "space_group": "C2/m", "property": "electric field gradients and quadrupole couplings", "method": {"name": "r²SCAN+U+rVV10 (U = 1.7 eV on Mn)", "program": "dft", "known_error": "In our tests on 74 crystals, none a known magnet or with a U, 83 quadrupole couplings lay typically 10% from the measured ones, but small ones can be far off, and in four salts with nearly degenerate d orbitals Fe's Mössbauer splittings were mostly 1.6 to 3 times too large."}, "notes": ["The gradients are for atoms at rest. Vzz is the tensor's principal value of largest size. A coupling is the size of eQVzz/h, for the isotope's tabulated quadrupole moment Q (Stone, IAEA, INDC(NDS)-0833, 2021). A site's number counts its element's sites in the structure's order.", "The gradients are those of the magnetic state, whose order, uneven filling of the orbitals or slight distortion can give a site a gradient or an asymmetry that the structure's symmetry forbids. Where it makes a site's atoms differ, the largest is given. An NQR line leaves out the hyperfine field of that order, which would split it.", "The remaining notes are on the crystal's structure and ground state.", "In our tests on five chlorides and bromides, the gap in r²SCAN with a U was up to 1.5 eV too narrow.", "r²SCAN+U+rVV10 can choose the wrong magnetic order, or give one to a crystal that really has none."], "caution": "Some of these results are doubtful; see the notes after them.", "values": {"sites": {"Mn1": {"Vzz_1e21_V_per_m2": 1.23, "asymmetry": 0.24, "isotope": "55Mn", "quadrupole_coupling_size_MHz": 9.78, "highest_NQR_line_MHz": 2.9}, "Mn2": {"Vzz_1e21_V_per_m2": 0.57, "asymmetry": 0.84, "isotope": "55Mn", "quadrupole_coupling_size_MHz": 4.58, "highest_NQR_line_MHz": 1.24}, "Ga": {"Vzz_1e21_V_per_m2": -1.48, "asymmetry": 0.1, "isotope": "69Ga", "quadrupole_coupling_size_MHz": 6.13, "highest_NQR_line_MHz": 3.07}, "Cl1": {"Vzz_1e21_V_per_m2": -1.58, "asymmetry": 0.28, "Vzz_axis": "along a", "isotope": "35Cl", "quadrupole_coupling_size_MHz": 3.13, "highest_NQR_line_MHz": 1.58}, "Cl2": {"Vzz_1e21_V_per_m2": -7.66, "asymmetry": 0.35, "Vzz_axis": "at 83° to its shortest bond (to Mn)", "isotope": "35Cl", "quadrupole_coupling_size_MHz": 15.1, "highest_NQR_line_MHz": 7.73}, "Cl3": {"Vzz_1e21_V_per_m2": -6.91, "asymmetry": 0.38, "Vzz_axis": "at 86° to its shortest bond (to Mn)", "isotope": "35Cl", "quadrupole_coupling_size_MHz": 13.7, "highest_NQR_line_MHz": 6.99}}}, "structure": {"cell": {"a": 14.701, "b": 7.418, "c": 6.454, "beta": 107.88}, "sites": [["Mn", "2a", 0, 0, 0], ["Mn", "4h", 0, 0.2584, 0.5], ["Ga", "4i", 0.2812, 0, 0.8452], ["Cl", "4i", 0.0995, 0, 0.401], ["Cl", "4i", 0.3914, 0, 0.5591], ["Cl", "8j", 0.0998, 0.2392, 0.8963]], "relaxed_in": "r²SCAN+U+rVV10 (U = 1.7 eV on Mn)", "starting_structure": "a calculated one from the Alexandria database"}, "ground_state": {"method": "r²SCAN+U+rVV10", "program": "dft", "energy_above_hull_meV_per_atom": 78, "magnetic_order": "antiferromagnetic"}, "notes_on_the_results": {"notes": ["By Löwdin's projections, Cl1's p orbital along the axis of Vzz holds 1.88 electrons, and the two across it 1.87 each on average; Cl2's p orbital along the axis of Vzz holds 1.94 electrons, and the two across it 1.82 each on average; Cl3's p orbital along the axis of Vzz holds 1.91 electrons, and the two across it 1.82 each on average. These counts move charge from anions to cations, so they compare only between sites with like neighbours, and to about 0.03 electron. In our tests an imbalance of under 0.2 electron followed the gradient poorly.", "Where the asymmetry is near 1, Vzz's sign and axis say little."]}, "run_times": {"this_property": ["r²SCAN+U+rVV10 single point with electric field gradients (26 atoms, 108 k-points, spin-polarised): 2.1 min on 16 vCPUs (Intel Xeon).", "r²SCAN+U+rVV10 single point (26 atoms, 108 k-points, spin-polarised): 2.4 min on 16 vCPUs (Intel Xeon).", "Together these used 73 vCPU-minutes."]}}